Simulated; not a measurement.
{"formula": "La3NSe3", "space_group": "Pnma", "property": "relaxed structure and formation energy", "method": {"name": "r²SCAN+rVV10", "program": "dft"}, "notes": ["A learned potential took the relaxation's first steps, and DFT finished it. No distortion of lower symmetry was looked for, except any that an order of spins or orbitals brings, so the crystal may be unstable against one.", "The hull is built from a list of measured and predicted phases of these elements, in the same method. Most of those were relaxed by a learned potential and then loosely by DFT, which in a few left the potential's cell as it was.", "A label such as La1 counts that element's sites, in the structure's order.", "The formation energy is relative to double hcp La, N₂ molecules and trigonal Se.", "The gap in r²SCAN+rVV10 is typically 20 to 30% too narrow, by our tests."], "caution": "Some of these results are doubtful; see the notes after them.", "values": {"formation_energy_eV_per_atom": -2.241, "energy_above_hull_meV_per_atom": 0, "cohesive_energy_eV_per_atom": 5.9, "band_gap_eV": 1.48, "gap_is_direct": true, "least_direct_gap_eV": 1.48, "density_g_per_cm3": 6.02, "volume_Å3_per_atom": 26.33, "magnetic_order": "none", "dimensions_of_bonding": 3, "is_polar": false, "nearest_neighbours_Å": {"La–N": 2.32, "La–Se": 2.99}, "neighbours": {"La1": "2 N at 2.48 Å (118° apart) and 5 Se at 3.06 to 3.28 Å [1 more Se at 3.91 Å]", "La2": "1 N at 2.32 Å, 6 Se (5 at 2.99 to 3.21 and 1 at 3.91 Å) and 3 La (1 at 3.67 and 2 at 3.92 Å)", "La3": "1 N at 2.35 Å and 6 Se (2 at 3.00, 2 at 3.13 and 2 at 3.33 Å)", "N": "4 La (1 at 2.32, 1 at 2.35 and 2 at 2.48 Å)", "Se1": "6 La at 3.03 to 3.33 Å", "Se2": "5 La (2 at 2.99, 1 at 3.07 and 2 at 3.13 Å)", "Se3": "6 La (5 at 3.00 to 3.25 and 1 at 3.91 Å)"}, "lowest_mixture_of_other_formulas": [{"formula": "La4N2Se3", "space_group": "C2/c", "share_of_atoms": 0.643, "formation_energy_eV_per_atom": -2.159, "structure_is_from": "the Materials Project"}, {"formula": "La2Se3", "space_group": "Pnma", "share_of_atoms": 0.357, "formation_energy_eV_per_atom": -2.356, "structure_is_by_analogy": true}], "energy_above_that_mixture_meV_per_atom": -11}, "structure": {"cell": {"a": 12.778, "b": 4.253, "c": 13.566}, "sites": [["La", "4c", 0.0322, 0.25, 0.1553], ["La", "4c", 0.0866, 0.25, 0.6288], ["La", "4c", 0.2204, 0.25, 0.8686], ["N", "4c", 0.0531, 0.25, 0.7966], ["Se", "4c", 0.0808, 0.25, 0.3924], ["Se", "4c", 0.2676, 0.25, 0.2001], ["Se", "4c", 0.3621, 0.25, 0.5039]], "relaxed_in": "r²SCAN+rVV10", "before_relaxation": {"source": "a guess, made by putting other elements into another crystal's structure, and relaxing or resizing it with learned potentials", "space_group": "Pnma", "cell": {"a": 13.015, "b": 4.222, "c": 13.665}, "sites": [["La", "4c", 0.0373, 0.25, 0.1552], ["La", "4c", 0.0794, 0.25, 0.6287], ["La", "4c", 0.2139, 0.25, 0.8655], ["N", "4c", 0.0485, 0.25, 0.7956], ["Se", "4c", 0.0877, 0.25, 0.3924], ["Se", "4c", 0.2706, 0.25, 0.1941], ["Se", "4c", 0.3696, 0.25, 0.4985]]}}, "notes_on_the_results": {"notes": ["Through its 2 N and 5 Se, La1 shares edges with 13 La, and corners with 4 La. Through its 1 N and 6 Se, La2 shares a face with 1 La, edges with 11 La, and corners with 6 La. Through its 1 N and 6 Se, La3 shares faces with 3 La, edges with 8 La, and corners with 6 La.", "Learned potentials relaxed some other structures of this formula and put them higher, and DFT didn't calculate them, so one may still be lower.", "No moments survive from a start with parallel spins.", "The band gap is direct, at Γ."], "on_the_method": {"known_error": "On compounds with a large volume per atom in our tests, it missed measured formation enthalpies by 0.06 eV per atom and volumes by 1.7% on average. Its competing phases and elements may have used any of our builds. Put on one zero, their energies agreed within 0.13 meV per atom in nine of ten, but about one magnetic run in fifty ended in another state."}}, "run_times": {"relaxation_and_ground_state": ["The learned potential PET-MAD, first guess at the structure, which DFT may not use (28 atoms): 11 s on 4 vCPUs (AMD EPYC).", "r²SCAN+rVV10 single point, 2 runs (28 atoms): 13 s (12 k-points, spin-polarised) and 17 s (48 k-points) on 16 vCPUs (AMD EPYC).", "r²SCAN+rVV10 relaxation (28 atoms, 12 k-points, 7 steps): 21 s on 16 vCPUs (AMD EPYC).", "r²SCAN+rVV10 single point with band energies, 2 runs (28 atoms, 12 k-points): 14 s (bands at 4 k-points) and 38 s (bands at 45 k-points) on 16 vCPUs (AMD EPYC).", "Together these used 28 vCPU-minutes."]}}